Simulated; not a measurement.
{"formula": "RbFe2SnBr8", "space_group": "P1", "property": "electric field gradients and quadrupole couplings", "method": {"name": "r²SCAN+U+rVV10 (U = 2.5 eV on Fe)", "program": "dft", "known_error": "In our tests on 74 crystals, none a known magnet or with a U, 83 quadrupole couplings lay typically 10% from the measured ones, but small ones can be far off, and in four salts with nearly degenerate d orbitals Fe's Mössbauer splittings were mostly 1.6 to 3 times too large."}, "notes": ["The gradients are for atoms at rest. Vzz is the tensor's principal value of largest size. A coupling is the size of eQVzz/h, for the isotope's tabulated quadrupole moment Q (Stone, IAEA, INDC(NDS)-0833, 2021). A site's number counts its element's sites in the structure's order.", "Spin–orbit coupling is left out, which can move the gradients at and beside Sn. In our tests it moved some heavy elements' by next to nothing, and Bi's in Bi₂Se₃ by over half.", "The gradients are those of the magnetic state, whose order, uneven filling of the orbitals or slight distortion can give a site a gradient or an asymmetry that the structure's symmetry forbids. Where it makes a site's atoms differ, the largest is given. An NQR line leaves out the hyperfine field of that order, which would split it.", "The remaining notes are on the crystal's structure and ground state.", "In our tests on five chlorides and bromides, the gap in r²SCAN with a U was up to 1.5 eV too narrow.", "r²SCAN+U+rVV10 can choose the wrong magnetic order, or give one to a crystal that really has none.", "With a U, an order of the d orbitals can distort a crystal far more than it really does."], "caution": "Some of these results are doubtful; see the notes after them.", "values": {"sites": {"Rb": {"Vzz_1e21_V_per_m2": 1.54, "asymmetry": 0.85, "isotope": "87Rb", "quadrupole_coupling_size_MHz": 4.97, "highest_NQR_line_MHz": 2.77}, "Fe1": {"Vzz_1e21_V_per_m2": 17.4, "asymmetry": 0.45}, "Fe2": {"Vzz_1e21_V_per_m2": 1.08, "asymmetry": 0.58}, "Sn": {"Vzz_1e21_V_per_m2": -7.98, "asymmetry": 0.56}, "Br1": {"Vzz_1e21_V_per_m2": 21.4, "asymmetry": 0.69, "Vzz_axis": "at 30° to its shortest bond (to Fe)", "isotope": "79Br", "quadrupole_coupling_size_MHz": 160, "highest_NQR_line_MHz": 85.9}, "Br2": {"Vzz_1e21_V_per_m2": 21.8, "asymmetry": 0.23, "Vzz_axis": "towards a neighbouring Fe", "isotope": "79Br", "quadrupole_coupling_size_MHz": 162, "highest_NQR_line_MHz": 81.9}, "Br3": {"Vzz_1e21_V_per_m2": 17.7, "asymmetry": 0.06, "Vzz_axis": "towards a neighbouring Fe", "isotope": "79Br", "quadrupole_coupling_size_MHz": 132, "highest_NQR_line_MHz": 65.9}, "Br4": {"Vzz_1e21_V_per_m2": 23.6, "asymmetry": 0.75, "Vzz_axis": "at 46° to its shortest bond (to Fe)", "isotope": "79Br", "quadrupole_coupling_size_MHz": 176, "highest_NQR_line_MHz": 95.9}, "Br5": {"Vzz_1e21_V_per_m2": 19.2, "asymmetry": 0.52, "Vzz_axis": "towards a neighbouring Fe", "isotope": "79Br", "quadrupole_coupling_size_MHz": 143, "highest_NQR_line_MHz": 74.9}, "Br6": {"Vzz_1e21_V_per_m2": 21.3, "asymmetry": 0.11, "Vzz_axis": "towards a neighbouring Fe", "isotope": "79Br", "quadrupole_coupling_size_MHz": 159, "highest_NQR_line_MHz": 79.8}, "Br7": {"Vzz_1e21_V_per_m2": -18.6, "asymmetry": 0.59, "Vzz_axis": "at 89° to its shortest bond (to Fe)", "isotope": "79Br", "quadrupole_coupling_size_MHz": 139, "highest_NQR_line_MHz": 73.3}, "Br8": {"Vzz_1e21_V_per_m2": 20.0, "asymmetry": 0.59, "Vzz_axis": "towards a neighbouring Fe", "isotope": "79Br", "quadrupole_coupling_size_MHz": 149, "highest_NQR_line_MHz": 78.8}}}, "structure": {"cell": {"a": 6.228, "b": 6.507, "c": 11.133, "alpha": 87.2, "beta": 86.32, "gamma": 63.47}, "sites": [["Rb", "1a", 0, 0, 0], ["Fe", "1a", 0.2313, 0.3539, 0.2563], ["Fe", "1a", 0.6454, 0.5878, 0.7432], ["Sn", "1a", 0.8907, 0.057, 0.4724], ["Br", "1a", 0.1578, 0.753, 0.2838], ["Br", "1a", 0.2698, 0.9015, 0.7165], ["Br", "1a", 0.3933, 0.2251, 0.0588], ["Br", "1a", 0.4635, 0.0669, 0.4127], ["Br", "1a", 0.5992, 0.2491, 0.7283], ["Br", "1a", 0.7646, 0.6022, 0.9373], ["Br", "1a", 0.8177, 0.3804, 0.2831], ["Br", "1a", 0.9361, 0.5739, 0.5919]], "relaxed_in": "r²SCAN+U+rVV10 (U = 2.5 eV on Fe)", "starting_structure": "a calculated one from the Alexandria database"}, "ground_state": {"method": "r²SCAN+U+rVV10", "program": "dft", "energy_above_hull_meV_per_atom": 104, "magnetic_order": "antiferromagnetic"}, "notes_on_the_results": {"notes": ["By Löwdin's projections, Br1's p orbital along the axis of Vzz holds 1.69 electrons, and the two across it 1.90 each on average; Br2's p orbital along the axis of Vzz holds 1.71 electrons, and the two across it 1.90 each on average; Br4's p orbital along the axis of Vzz holds 1.65 electrons, and the two across it 1.89 each on average. These counts move charge from anions to cations, so they compare only between sites with like neighbours, and to about 0.03 electron. In our tests such counts followed large changes of a gradient, but not always those of about 10%.", "Where the asymmetry is near 1, Vzz's sign and axis say little.", "The remaining notes are on the crystal's structure and ground state.", "The crystal's relaxation began in space group P-3 with 12 atoms in the primitive cell, and didn't keep that symmetry.", "The electrons with a U may settle in several states, and this is the lowest that a search found in this cell."]}, "run_times": {"this_property": ["r²SCAN+U+rVV10 single point with electric field gradients (24 atoms, 54 k-points, spin-polarised): 1.9 min on 16 vCPUs (Intel Xeon).", "r²SCAN+U+rVV10 single point (24 atoms, 54 k-points, spin-polarised): 2.2 min on 16 vCPUs (Intel Xeon).", "Together these used 65 vCPU-minutes."]}}